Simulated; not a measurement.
{"formula": "SrNi2(PO4)2·2H2O", "space_group": "C2/m", "property": "band gap and magnetic moments under pressure", "method": {"name": "r²SCAN+U (U = 2.4 eV on Ni), from cells of slightly less and more volume with the shape and atoms relaxed, at 0 K", "program": "dft", "known_error": "In our tests of r²SCAN on nine mostly stiff crystals without moments, the gap's dE/d ln V was on average 1.0 eV from the measured one and its dE/dP 7 meV per GPa, though a soft crystal's error per GPa can be many times that, and those tests say nothing of a magnet's slopes."}, "notes": ["The remaining notes are on the crystal's structure and ground state.", "In our tests on oxides of divalent Mn or Ni, the gap in r²SCAN with a U was mostly too narrow, by up to 1.8 eV.", "r²SCAN+U can choose the wrong magnetic order, or give one to a crystal that really has none."], "caution": "Some of these results are doubtful; see the notes after them.", "structure": {"cell": {"a": 8.923, "b": 6.009, "c": 7.401, "beta": 114.22}, "sites": [["Sr", "2a", 0, 0, 0], ["Ni", "4f", 0.25, 0.25, 0.5], ["H", "4i", 0.0753, 0, 0.6351], ["H", "4i", 0.2544, 0, 0.7907], ["P", "4i", 0.4127, 0, 0.2227], ["O", "4i", 0.1852, 0, 0.6393], ["O", "4i", 0.2969, 0, 0.0036], ["O", "4i", 0.2978, 0, 0.3367], ["O", "8j", 0.0203, 0.2879, 0.2747]], "relaxed_in": "r²SCAN+U (U = 2.4 eV on Ni)", "starting_structure": "a measured one from the Crystallography Open Database"}, "values": {"gap_slope_with_pressure_meV_per_GPa": 27.9, "gap_slope_with_log_volume_eV": -3.02, "least_direct_gap_slope_with_log_volume_eV": -3.02, "log_moment_slope_with_log_volume": -0.01, "hydrostatic_bulk_modulus_GPa": 108}, "ground_state": {"method": "r²SCAN+U", "program": "dft", "energy_above_hull_meV_per_atom": 0, "band_gap_eV": 4.25, "magnetic_order": "antiferromagnetic"}, "notes_on_the_results": {"notes": ["With 2% less and more volume (steps of 0.02 in ln V), and the shape and atoms relaxed, in the same magnetic order, the pressure changes by +2.28 and −2.06 GPa, which is a bulk modulus of 108 GPa. Each 1% of volume changes a by 0.33%, b by 0.40% and c by 0.29%, and the angles too.", "The r²SCAN+U gap changes by +59 meV when squeezed and by −62 meV when stretched, so dE/d ln V is −3.02 eV and dE/dP is 27.9 meV per GPa.", "The gap stays direct, so the least direct gap has nearly the same slope.", "The integral of the spin density's size, which is 0.22 μB per atom, changes by +0.02% when squeezed and by −0.02% when stretched, so d ln m/d ln V is −0.01.", "A small strain leads to a lower energy, so the structure may be unstable, and these results are for it with its symmetry kept."]}, "run_times": {"this_property": ["r²SCAN+U relaxation in a fixed cell, 7 runs (38 atoms, 120 k-points, spin-polarised): from 32 s (2 steps) to 80 s (7 steps) on 16 vCPUs (AMD EPYC), summing to 7.1 min.", "r²SCAN+U single point with band energies, 3 runs (38 atoms, 120 k-points, spin-polarised): from 32 s (bands at 49 k-points) to 50 s (bands at 55 k-points) on 16 vCPUs (AMD EPYC), summing to 2.1 min.", "Together these used 2.4 vCPU-hours."]}}